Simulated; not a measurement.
{"formula": "Al2SiO5", "space_group": "Pnnm", "property": "point defect", "of": {"defect": "Si on Al's site", "site": ["Al", "4g", 0.1297, 0.3612, 0]}, "method": {"name": "r²SCAN supercell at one k-point, searched from several starting structures in PBEsol, corrected for its size, and set against HSE06's band edges", "program": "VASP 6.6.1, with our DFT code for the band edges and the permittivity, and pydefect 0.10.1 for the correction", "known_error": "This sort of defect wasn't checked systematically, but donors' levels deeper than 0.1 eV were 0.4 eV from measured ones on average, and anion vacancies' 0.6 eV; formation energies were 0.5 eV off for Schottky and Frenkel pairs, nearly all in halides, and a like calculation of neutral oxygen vacancies was 0.8 eV off."}, "notes": ["Charges from +1 to −1 were calculated, in a supercell of 64 atoms whose images lie 9.6 Å apart. There, at one mean-value k-point, away from Γ, VASP relaxed twelve defect structures with PBEsol, and then, with r²SCAN, the best at each charge that the defect held. A relaxation stops, often at its first step in the second functional, once it is predicted to gain under 4 meV more in the first or 8 meV in the second, and that gain is counted. One that runs out of steps may have up to 50 meV left. The size correction (after Kumagai and Oba) uses a static permittivity of 5.4 to 8.6 by axis. Of two sites it is on the one that is lowest at a charge of +1, by 0.42 eV in PBEsol. Its other charges were started only there, and on another site its levels may differ.", "The remaining notes are on the crystal's structure and ground state.", "The gap in r²SCAN is typically 20 to 30% too narrow, by our tests."], "caution": "Some of these results are doubtful; see the notes after them.", "structure": {"cell": {"a": 7.791, "b": 7.897, "c": 5.558}, "sites": [["Al", "4e", 0, 0, 0.2418], ["Al", "4g", 0.1297, 0.3612, 0], ["Si", "4g", 0.2462, 0.7484, 0], ["O", "4g", 0.0773, 0.1371, 0], ["O", "4g", 0.1029, 0.5999, 0], ["O", "4g", 0.4247, 0.6376, 0], ["O", "8h", 0.2298, 0.8666, 0.2396]], "relaxed_in": "r²SCAN", "starting_structure": "a measured one from the Crystallography Open Database"}, "values": {"host_band_gap_eV": 6.83, "stable_charges": [1, 0], "further_charges_may_be_stable": true, "transition_levels": [{"charges": "+1/0", "above_valence_band_eV": null, "below_conduction_band_eV": null}], "formation_energy_with_fermi_level_at_valence_band_top_eV": {"+1": -3.31, "0": null, "-1": 9.33}, "formation_energy_with_fermi_level_in_mid_gap_eV": 0.1, "growth_for_these_energies": {"favours_the_defect": "most", "chemical_potentials_from_elements_at_0_K_eV": {"Si": 0.0, "Al": -1.49}, "in_equilibrium_with": ["elemental Si", "solid SiO₂ from the Materials Project"]}, "opposite_growth": {"chemical_potentials_from_elements_at_0_K_eV": {"Si": -6.9, "Al": -6.62}, "in_equilibrium_with": ["O₂ gas at 1000 K and 1 bar", "solid Al₂O₃ from the Materials Project"], "adds_to_formation_energy_eV": 1.77}, "unpaired_electrons": {"+1": 0, "0": 1}}, "ground_state": {"method": "r²SCAN", "program": "our DFT code", "energy_above_hull_meV_per_atom": 0, "magnetic_order": "none"}, "notes_on_the_results": {"notes": ["Aligned by the mean electrostatic potential, HSE06's valence-band top lies 0.91 eV below r²SCAN's, and its conduction-band bottom 0.24 eV above r²SCAN's, whose gap is 5.68 eV with the supercell's settings. Unless it is said below, a deep level stays put while those edges move, so its depth changes by that edge's shift.", "It isn't known whether the defect can turn negative.", "At a charge of +1, it has 5 O at 1.69 to 1.84 Å, where Al had 5 O at 1.82 to 1.90 Å. At a charge of 0 the defect has the localised electron. 40% of its orbital is on one Si, with 47% in all on four O nearby. The Si's 5 bonds to O, of 1.69 to 1.84 Å, lengthen by between 0.04 and 0.18 Å. At one O, the angle between its two bonds closes from 133° to 113°.", "At a charge of −1 it or the atoms near it can rearrange, but the best such structure that was found misses being stable by 0.02 eV where it comes nearest: it has 5 O at 1.79 to 2.09 Å, where Al had 5 O at 1.82 to 1.90 Å, and lies 0.5 Å off the site.", "The following capture's numbers are only for information, and aren't settled, since the energy of one of its two charges isn't. At a charge of 0 the defect can capture a hole from the valence-band top, which frees 5.80 eV. The atoms then move, by 3.3 amu^½ Å in mass-weighted distance, and give 2.67 eV to phonons, so the emission peaks at 3.13 eV. Of that relaxation, 0.53 eV is the correction for the cell's size, mostly for the ions' polarisation beyond it. The motion and its forces are only those within the cell. By the forces that set off that motion, the phonons' mean energy is 72 meV, and so the Huang–Rhys factor is 37. That makes the band 1.03 eV wide at half its height in the cold, and 1.10 eV at 300 K. The two states' parabolas cross 0.91 eV up, which is the classical barrier to capture without light. Any error in HSE06's gap passes into these energies.", "At a charge of 0 the electron is loosely trapped. In our tests such ones came out up to 1.1 eV deeper than in HSE06, so that charge's energy and levels aren't settled.", "These numbers aren't settled, and are only for information. With the Fermi level at the valence-band top, the formation energy came out at 2.49 eV at a charge of 0. A localised carrier's energy is from an orbital of the distorted cell without it, and moves with its band edge from r²SCAN to HSE06. Counted from the valence-band top, the runs put the level (+1/0) at 5.80 eV.", "O₂ is taken as no richer than at 1000 K and 1 bar, and all else is at 0 K. With the Fermi level less than 3.31 eV above the valence-band top its energy is below zero, so it would form until it had pushed the Fermi level back.", "Only the nearest neighbours are listed, so longer bonds may be left out. HSE06 often makes so wide a gap too narrow, by a few tenths of an eV or, in the widest, by over 2 eV, so levels may lie further from one edge or both than is given, and one just inside the true gap may be missed. The edges' error also passes into the formation energies of charged states, and of those with a shallow or localised carrier.", "Another form of this crystal is 2 meV per atom lower, so this one may be unstable to a distortion that this supercell can't hold."]}, "run_times": {"this_property": ["Our DFT code, r²SCAN single point (32 atoms, 24 k-points): 11 s on 4 vCPUs (AMD EPYC).", "Our DFT code, HSE06 single point (32 atoms, 16 k-points): 43 s on 16 vCPUs (AMD EPYC).", "Our DFT code, r²SCAN single point with band energies (32 atoms, 54 k-points, bands at 4 k-points): 16 s on 4 vCPUs (AMD EPYC).", "Our DFT code, r²SCAN DFPT Γ-point phonons, permittivity and Born charges with their ground state (32 atoms, 24 k-points, further k-points of its own for the field's response): 50 s on 16 vCPUs (AMD EPYC).", "pydefect, finite-size charge corrections, 14 runs: 2 to 3 s each on 4 vCPUs, summing to 30 s.", "Its runs, timed or not, include those on the perfect crystal, and any on an element, but not those behind its hull of competing phases."]}}